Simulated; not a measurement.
{"formula": "Cs2AmTe3O12", "space_group": "R-3m", "property": "orbital make-up of the electronic states", "method": {"name": "r²SCAN, with Löwdin's projections of the states", "program": "our DFT code", "known_error": "In our tests on 61 crystals, our DFT code and VASP agreed within 0.05 eV on a centre and 1 point on a share nine times in ten, but another choice of orbitals often changes a share by 10 to 60% of itself, and typically moves a centre by 0.1 eV, or by 0.3 for an early metal's d and 0.7 for a metal's p."}, "notes": ["Our DFT code projects the states on free atoms' orbitals, made orthogonal by Löwdin's method, and our own script averages over energy, so counts and shares are approximate.", "A shell's centre is the mean energy of the middle 80% of its filled states, over all its element's atoms, and its marks are the means around their 10% and 90% points. Its count includes its share of the bonds, so a formally empty shell has one too.", "What a shell has below the lowest energy that is counted, as in the 2s bands of N, O and F, is left out, so its count can be short.", "Energies are from the valence-band top, and states are counted down to −12 eV, or −17 for Cs 5p and Te 5s. A shell may have gaps between its marks, so its centre is a mean and needn't be a level. Weight in a distant band can pull a mark far out, and the centre too.", "In reality the 5f states of Am are much changed by spin–orbit coupling and by correlation, which are left out, so their figures are only a rough guide.", "The shares of the highest filled and the lowest empty state are means over any states that are degenerate with them. Those within 0.3 eV can differ, since a flatter band nearby can outweigh that state.", "The rest of the states lies in shells that aren't named, such as most elements' outer s, or in no orbital, as between the atoms. Most metals' empty p shells aren't projected on, so their neighbours' counts and shares take in part of that weight.", "The empty d shell of Cs isn't projected on, so the other atoms' shares take in part of that weight.", "The d shell of Am is wide enough to take in part of the neighbours' states, so its weight in the filled states can be too high.", "These states are calculated without spin–orbit coupling, which would split Cs 5p and Te 5p.", "The remaining notes are on the crystal's structure and ground state.", "Nearly all the compounds of Am from which the hull is built are copies of like elements' compounds, so a missing competing phase is likelier than usual.", "A partly filled 5f shell has several states in r²SCAN, and a calculation can end in one that is up to 0.1 eV per atom above the lowest, with another gap and another ranking of the magnetic orders. In our tests against measurement, r²SCAN bound trivalent americium too weakly, by about 0.8 eV for each Am atom, and tetravalent by 0.4. So it can make americium divalent where it really isn't.", "r²SCAN puts the filled 5f levels of americium too high and the empty ones too low, so the real gap may be much wider than r²SCAN's, as it was by 1.5 to 2 eV in our tests of three dioxides.", "With spin–orbit coupling a gap in r²SCAN is usually too narrow, so it needn't be nearer the real one than the gap without.", "r²SCAN can choose the wrong magnetic order, or give one to a crystal that really has none."], "caution": "The crystal's structure or ground state is in some doubt; see the notes after the results.", "values": {"filled_shells": {"Cs 5p": {"electrons_per_atom": 5.9, "centre_eV": -6.95, "lower_mark_eV": -7.1, "upper_mark_eV": -6.2}, "Am 6d": {"electrons_per_atom": 1.4, "centre_eV": -3.96, "lower_mark_eV": -7.2, "upper_mark_eV": -1.9}, "Am 5f": {"electrons_per_atom": 5.9, "centre_eV": -1.06, "lower_mark_eV": -3.0, "upper_mark_eV": -0.1}, "Te 5s": {"electrons_per_atom": 0.7, "centre_eV": -10.48, "lower_mark_eV": -12.1, "upper_mark_eV": -6.4}, "Te 5p": {"electrons_per_atom": 1.2, "centre_eV": -6.45, "lower_mark_eV": -9.1, "upper_mark_eV": -4.1}, "O 2p": {"electrons_per_atom": 5.0, "centre_eV": -3.12, "lower_mark_eV": -6.9, "upper_mark_eV": -1.5}}, "shares_within_0.3_eV_of_the_valence_band_top_percent": {"Am 5f": 79, "O 2p": 17, "Te 5s": 1, "the rest": 3}, "shares_within_0.3_eV_of_the_conduction_band_bottom_percent": {"Am 5f": 69, "O 2p": 23, "Te 5s": 2, "Te 5p": 1, "the rest": 5}, "shares_of_the_highest_filled_state_percent": {"Am 5f": 82, "O 2p": 14, "the rest": 4}, "shares_of_the_lowest_empty_state_percent": {"Am 5f": 68, "O 2p": 20, "Te 5s": 3, "Te 5p": 2, "the rest": 6}}, "structure": {"cell": {"a": 7.277, "c": 19.168}, "sites": [["Cs", "6c", 0, 0, 0.3793], ["Am", "3a", 0, 0, 0], ["Te", "9d", 0.5, 0, 0.5], ["O", "18h", 0.1308, 0.8692, 0.185], ["O", "18h", 0.1368, 0.8632, 0.9295]], "relaxed_in": "r²SCAN", "starting_structure": "a guess, made by putting other elements into another crystal's structure, with its cell estimated from like compounds, by learned potentials and a fit to DFT's volumes"}, "ground_state": {"method": "r²SCAN", "program": "our DFT code", "energy_above_hull_meV_per_atom": 0, "magnetic_order": "antiferromagnetic"}, "notes_on_the_results": {"notes": ["The highest energy at which Cs 5p holds most of the states is −6.65 eV, with no empty range between that and the next filled states.", "The remaining notes are on the crystal's structure and ground state.", "The ground state's moments on americium are the spins alone, without the orbital moments that spin–orbit coupling brings. The real moments on americium, and their order, may be quite different, or they may vanish.", "The ground state's band edges weren't searched for again with spin–orbit coupling, so its gap with that may be too wide."]}, "run_times": {"this_property": ["Our DFT code, r²SCAN single point with density of states (36 atoms, 48 k-points, 384-point k-mesh for the density of states, spin-polarised): 3.6 min on 16 vCPUs (Intel Xeon)."]}}